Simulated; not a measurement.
{"series": "Quadrupole couplings: single H atoms in oxygen vacancies in amorphous In–Ga–Zn oxides with In:Ga = 3:1", "what_changes": "Zn's share of the cations, and the rate of cooling where the members' names differ in it", "about": "These values are gathered from the members' own records, and the series may have further members that aren't given here. A pair of members is compared in the methods that have both. The methods disagree on it if two put it in opposite orders, each by more than any stated margin, and it's otherwise too close to tell if one is within that margin. Signs are counted likewise. A percentage is null where the mean size is within the margin. Agreement between methods doesn't show that they're right.", "quantities": [{"quantity": "the mean over a film of the size of ²H's C_Q at an H on metal at charge +1, in MHz", "methods_and_checks": ["Plane-wave PAW DFT in VASP 6.6.1, with the potentials In_d, Ga_d_GW, Zn, O and H, at 450 eV, in a periodic amorphous cell of about 72 metal atoms, made self-consistent at the one k-point (¼, ¼, ¼). Each run begins with a rough one in PBEsol, which in a charged cell gives a BRMIX warning, as it starts from neutral atoms. Every run is a single point at a structure that r²SCAN relaxed in our DFT code, in a cell that a learned potential had quenched. A defect's structure is a minimum from a search about one site. It needn't be the lowest there, nor its charge the stable one. The cell has one defect for about 100 O, and a uniform background cancels any charge. Its O are matched to the perfect film's by the least movement, which also names any vacant site, and a distance from the defect is from the nearest of that site and its H. r²SCAN and LAK are meta-GGAs, and HSE06 is a screened hybrid. A quadrupole coupling, as NMR sees it, is C_Q = eQV_zz/h, where V_zz is the largest principal value in size of the electric field gradient at the nucleus, with the atoms at rest and no spin. η is that tensor's asymmetry, from 0 to 1, and near 1 the sign of C_Q means little. Q is 2.85783 for ²H, −25.58 for ¹⁷O, 772 for ¹¹⁵In, 107 for ⁷¹Ga and 122 for ⁶⁷Zn, in mb (Pyykkö, Mol. Phys. 116, 1328, 2018), the last good to 8%. The cores are frozen, so their polarisation is left out. The atoms described are any H, any hydroxyl's O, the nearest metal to any H on metal and, where electrons are trapped, the nearby metal or pair of metals whose spheres gain most s electrons in r²SCAN. Beside an H, those must also match the metals that hold the electrons in our DFT code. If that leaves no O or no metal, the most changed one is added, which is that within 4 Å whose 1s level the defect moves most, up or down. In, Ga and Zn count as bonded to O within 2.65, 2.35 and 2.5 Å, and to H within 2.45, 2.2 and 2.25, and H to O within 1.3. Against PySCF's r²SCAN with all electrons in 11 small molecules, the gradients at In, Ga and Zn were on average 10 to 12% too small with the usual potentials, and 2 to 4% with semicore ones, which free the next s and p shells. With either they were about 4% too small at O, and 3% too large at H. In four cells of amorphous InGaZnO₄, semicore potentials raised In's by 10%, Ga's by 9% and Zn's by 4%. No value here is corrected for that. In five defects' cells with the usual potentials, a cutoff of 600 eV or four k-points moved an element's in r²SCAN by under 1% on average. No larger cell was tried, and no second code has repeated a film. Against seven measured couplings of Zn, Ga and O in crystalline oxides and hydroxides, r²SCAN's median miss was 20%, which misses our bar of 15%, LAK's 20% and HSE06's 18%. r²SCAN's were 20 to 26% too small at three Ga, 43% at the one Zn, and up to 17% too large at three O. With semicore potentials, which we tried afterwards, its median miss was 18%. We found none at In or H, or in a film. Sites with no such form, which can be most of them, give no value. Two sites that lead to one form count once, and a quantity is over those that have it in all its methods. The methods share their atoms, so they can agree on a difference that is only the sample's scatter."], "members": [{"member": "In:Ga:Zn = 3:1:0, cooled at 10 K/ps", "note": "Over 24 values, with a standard error of about 0.004. In 1, the form lies over another that a wider search found at its site. In 3, the form leaves a lasting rearrangement of the film. In 1, the form relaxes to another structure in HSE06.", "r²SCAN": 0.047, "LAK": 0.049, "HSE06": 0.048}, {"member": "In:Ga:Zn = 3:1:1, cooled at 10 K/ps", "note": "Over 24 values, with a standard error of about 0.004. In 4, the form leaves a lasting rearrangement of the film.", "r²SCAN": 0.052, "LAK": 0.054, "HSE06": 0.053}, {"member": "In:Ga:Zn = 3:1:2, cooled at 10 K/ps", "note": "Over 21 values, with a standard error of about 0.003. In 3, the form leaves a lasting rearrangement of the film. In 1, the form lies over another that a wider search found at its site. In 1, the form relaxes to another structure in HSE06.", "r²SCAN": 0.049, "LAK": 0.051, "HSE06": 0.051}], "agreement": {"margin": 0.005, "all methods": {"on_each_member's_sign": {"agree": 3, "disagree": 0}, "on_each_pair's_order": {"agree": 0, "disagree": 0, "too_close_to_tell": 3}}, "LAK against r²SCAN": {"on_each_member's_sign": {"agree": 3, "disagree": 0}, "on_each_pair's_order": {"agree": 0, "disagree": 0, "too_close_to_tell": 3}, "mean_difference": 0.002, "mean_absolute_difference_as_percent_of_the_mean_size": 4.1, "mean_absolute_difference_in_changes_between_members_as_percent_of_their_mean_size": null}, "HSE06 against r²SCAN": {"on_each_member's_sign": {"agree": 3, "disagree": 0}, "on_each_pair's_order": {"agree": 0, "disagree": 0, "too_close_to_tell": 3}, "mean_difference": 0.00133, "mean_absolute_difference_as_percent_of_the_mean_size": 2.7, "mean_absolute_difference_in_changes_between_members_as_percent_of_their_mean_size": null}}}, {"quantity": "the mean over a film of the size of ²H's C_Q at an H on metal at charge −1 (with two electrons trapped on metals), in MHz", "methods_and_checks": ["Plane-wave PAW DFT in VASP 6.6.1, with the potentials In_d, Ga_d_GW, Zn, O and H, at 450 eV, in a periodic amorphous cell of about 72 metal atoms, made self-consistent at the one k-point (¼, ¼, ¼). Each run begins with a rough one in PBEsol, which in a charged cell gives a BRMIX warning, as it starts from neutral atoms. Every run is a single point at a structure that r²SCAN relaxed in our DFT code, in a cell that a learned potential had quenched. A defect's structure is a minimum from a search about one site. It needn't be the lowest there, nor its charge the stable one. The cell has one defect for about 100 O, and a uniform background cancels any charge. Its O are matched to the perfect film's by the least movement, which also names any vacant site, and a distance from the defect is from the nearest of that site and its H. r²SCAN and LAK are meta-GGAs, and HSE06 is a screened hybrid. A quadrupole coupling, as NMR sees it, is C_Q = eQV_zz/h, where V_zz is the largest principal value in size of the electric field gradient at the nucleus, with the atoms at rest and no spin. η is that tensor's asymmetry, from 0 to 1, and near 1 the sign of C_Q means little. Q is 2.85783 for ²H, −25.58 for ¹⁷O, 772 for ¹¹⁵In, 107 for ⁷¹Ga and 122 for ⁶⁷Zn, in mb (Pyykkö, Mol. Phys. 116, 1328, 2018), the last good to 8%. The cores are frozen, so their polarisation is left out. The atoms described are any H, any hydroxyl's O, the nearest metal to any H on metal and, where electrons are trapped, the nearby metal or pair of metals whose spheres gain most s electrons in r²SCAN. Beside an H, those must also match the metals that hold the electrons in our DFT code. If that leaves no O or no metal, the most changed one is added, which is that within 4 Å whose 1s level the defect moves most, up or down. In, Ga and Zn count as bonded to O within 2.65, 2.35 and 2.5 Å, and to H within 2.45, 2.2 and 2.25, and H to O within 1.3. Against PySCF's r²SCAN with all electrons in 11 small molecules, the gradients at In, Ga and Zn were on average 10 to 12% too small with the usual potentials, and 2 to 4% with semicore ones, which free the next s and p shells. With either they were about 4% too small at O, and 3% too large at H. In four cells of amorphous InGaZnO₄, semicore potentials raised In's by 10%, Ga's by 9% and Zn's by 4%. No value here is corrected for that. In five defects' cells with the usual potentials, a cutoff of 600 eV or four k-points moved an element's in r²SCAN by under 1% on average. No larger cell was tried, and no second code has repeated a film. Against seven measured couplings of Zn, Ga and O in crystalline oxides and hydroxides, r²SCAN's median miss was 20%, which misses our bar of 15%, LAK's 20% and HSE06's 18%. r²SCAN's were 20 to 26% too small at three Ga, 43% at the one Zn, and up to 17% too large at three O. With semicore potentials, which we tried afterwards, its median miss was 18%. We found none at In or H, or in a film. Sites with no such form, which can be most of them, give no value. Two sites that lead to one form count once, and a quantity is over those that have it in all its methods. The methods share their atoms, so they can agree on a difference that is only the sample's scatter."], "members": [{"member": "In:Ga:Zn = 3:1:0, cooled at 10 K/ps", "note": "Over 18 values, with a standard error of about 0.005. In 15, the form is shallow in r²SCAN, and may ionise in a larger cell. In 3, the form leaves a lasting rearrangement of the film. In 18, the form is of a sort that in HSE06 is almost never as stable as charge +1, except in Ga-rich films with no In. In 6, the form lies over another that a wider search found at its site. In 2, the form relaxes to another structure in HSE06.", "r²SCAN": 0.06, "LAK": 0.062, "HSE06": 0.061}, {"member": "In:Ga:Zn = 3:1:1, cooled at 10 K/ps", "note": "Over 30 values, with a standard error of about 0.003. In 23, the form is shallow in r²SCAN, and may ionise in a larger cell. In 30, the form is of a sort that in HSE06 is almost never as stable as charge +1, except in Ga-rich films with no In. In 17, the form lies over another that a wider search found at its site. In 4, the form leaves a lasting rearrangement of the film. In 1, the form relaxes to another structure in HSE06.", "r²SCAN": 0.06, "LAK": 0.062, "HSE06": 0.061}, {"member": "In:Ga:Zn = 3:1:2, cooled at 10 K/ps", "note": "Over 22 values, with a standard error of about 0.003. In 16, the form is shallow in r²SCAN, and may ionise in a larger cell. In 15, the form lies over another that a wider search found at its site. In 22, the form is of a sort that in HSE06 is almost never as stable as charge +1, except in Ga-rich films with no In. In 2, the form leaves a lasting rearrangement of the film. In 2, the form relaxes to another structure in HSE06.", "r²SCAN": 0.057, "LAK": 0.059, "HSE06": 0.059}], "agreement": {"margin": 0.007, "all methods": {"on_each_member's_sign": {"agree": 3, "disagree": 0}, "on_each_pair's_order": {"agree": 0, "disagree": 0, "too_close_to_tell": 3}}, "LAK against r²SCAN": {"on_each_member's_sign": {"agree": 3, "disagree": 0}, "on_each_pair's_order": {"agree": 0, "disagree": 0, "too_close_to_tell": 3}, "mean_difference": 0.002, "mean_absolute_difference_as_percent_of_the_mean_size": 3.4, "mean_absolute_difference_in_changes_between_members_as_percent_of_their_mean_size": null}, "HSE06 against r²SCAN": {"on_each_member's_sign": {"agree": 3, "disagree": 0}, "on_each_pair's_order": {"agree": 0, "disagree": 0, "too_close_to_tell": 3}, "mean_difference": 0.00133, "mean_absolute_difference_as_percent_of_the_mean_size": 2.3, "mean_absolute_difference_in_changes_between_members_as_percent_of_their_mean_size": null}}}, {"quantity": "the mean over a film of the size of ¹¹⁵In's C_Q at a metal with a share of the trapped electrons at charge −1 (with two electrons trapped on metals), in MHz", "methods_and_checks": ["Plane-wave PAW DFT in VASP 6.6.1, with the potentials In_d, Ga_d_GW, Zn, O and H, at 450 eV, in a periodic amorphous cell of about 72 metal atoms, made self-consistent at the one k-point (¼, ¼, ¼). Each run begins with a rough one in PBEsol, which in a charged cell gives a BRMIX warning, as it starts from neutral atoms. Every run is a single point at a structure that r²SCAN relaxed in our DFT code, in a cell that a learned potential had quenched. A defect's structure is a minimum from a search about one site. It needn't be the lowest there, nor its charge the stable one. The cell has one defect for about 100 O, and a uniform background cancels any charge. Its O are matched to the perfect film's by the least movement, which also names any vacant site, and a distance from the defect is from the nearest of that site and its H. r²SCAN and LAK are meta-GGAs, and HSE06 is a screened hybrid. A quadrupole coupling, as NMR sees it, is C_Q = eQV_zz/h, where V_zz is the largest principal value in size of the electric field gradient at the nucleus, with the atoms at rest and no spin. η is that tensor's asymmetry, from 0 to 1, and near 1 the sign of C_Q means little. Q is 2.85783 for ²H, −25.58 for ¹⁷O, 772 for ¹¹⁵In, 107 for ⁷¹Ga and 122 for ⁶⁷Zn, in mb (Pyykkö, Mol. Phys. 116, 1328, 2018), the last good to 8%. The cores are frozen, so their polarisation is left out. The atoms described are any H, any hydroxyl's O, the nearest metal to any H on metal and, where electrons are trapped, the nearby metal or pair of metals whose spheres gain most s electrons in r²SCAN. Beside an H, those must also match the metals that hold the electrons in our DFT code. If that leaves no O or no metal, the most changed one is added, which is that within 4 Å whose 1s level the defect moves most, up or down. In, Ga and Zn count as bonded to O within 2.65, 2.35 and 2.5 Å, and to H within 2.45, 2.2 and 2.25, and H to O within 1.3. Against PySCF's r²SCAN with all electrons in 11 small molecules, the gradients at In, Ga and Zn were on average 10 to 12% too small with the usual potentials, and 2 to 4% with semicore ones, which free the next s and p shells. With either they were about 4% too small at O, and 3% too large at H. In four cells of amorphous InGaZnO₄, semicore potentials raised In's by 10%, Ga's by 9% and Zn's by 4%. No value here is corrected for that. In five defects' cells with the usual potentials, a cutoff of 600 eV or four k-points moved an element's in r²SCAN by under 1% on average. No larger cell was tried, and no second code has repeated a film. Against seven measured couplings of Zn, Ga and O in crystalline oxides and hydroxides, r²SCAN's median miss was 20%, which misses our bar of 15%, LAK's 20% and HSE06's 18%. r²SCAN's were 20 to 26% too small at three Ga, 43% at the one Zn, and up to 17% too large at three O. With semicore potentials, which we tried afterwards, its median miss was 18%. We found none at In or H, or in a film. Sites with no such form, which can be most of them, give no value. Two sites that lead to one form count once, and a quantity is over those that have it in all its methods. The methods share their atoms, so they can agree on a difference that is only the sample's scatter."], "members": [{"member": "In:Ga:Zn = 3:1:0, cooled at 10 K/ps", "note": "Over 24 values, with a standard error of about 19. In 19, the form is shallow in r²SCAN, and may ionise in a larger cell. In 3, the form leaves a lasting rearrangement of the film. In 24, the form is of a sort that in HSE06 is almost never as stable as charge +1, except in Ga-rich films with no In. In 9, the form lies over another that a wider search found at its site. In 2, the form relaxes to another structure in HSE06.", "r²SCAN": 239.0, "LAK": 248.0, "HSE06": 255.0}, {"member": "In:Ga:Zn = 3:1:1, cooled at 10 K/ps", "note": "Over 33 values, with a standard error of about 16. In 24, the form is shallow in r²SCAN, and may ionise in a larger cell. In 33, the form is of a sort that in HSE06 is almost never as stable as charge +1, except in Ga-rich films with no In. In 17, the form lies over another that a wider search found at its site. In 4, the form leaves a lasting rearrangement of the film.", "r²SCAN": 269.0, "LAK": 277.0, "HSE06": 286.0}, {"member": "In:Ga:Zn = 3:1:2, cooled at 10 K/ps", "note": "Over 27 values, with a standard error of about 17. In 18, the form is shallow in r²SCAN, and may ionise in a larger cell. In 18, the form lies over another that a wider search found at its site. In 27, the form is of a sort that in HSE06 is almost never as stable as charge +1, except in Ga-rich films with no In. In 3, the form leaves a lasting rearrangement of the film. In 2, the form relaxes to another structure in HSE06.", "r²SCAN": 264.0, "LAK": 273.0, "HSE06": 283.0}], "agreement": {"margin": 27.0, "all methods": {"on_each_member's_sign": {"agree": 3, "disagree": 0}, "on_each_pair's_order": {"agree": 1, "disagree": 0, "too_close_to_tell": 2}}, "LAK against r²SCAN": {"on_each_member's_sign": {"agree": 3, "disagree": 0}, "on_each_pair's_order": {"agree": 1, "disagree": 0, "too_close_to_tell": 2}, "mean_difference": 8.67, "mean_absolute_difference_as_percent_of_the_mean_size": 3.4, "mean_absolute_difference_in_changes_between_members_as_percent_of_their_mean_size": null}, "HSE06 against r²SCAN": {"on_each_member's_sign": {"agree": 3, "disagree": 0}, "on_each_pair's_order": {"agree": 1, "disagree": 0, "too_close_to_tell": 2}, "mean_difference": 17.3, "mean_absolute_difference_as_percent_of_the_mean_size": 6.7, "mean_absolute_difference_in_changes_between_members_as_percent_of_their_mean_size": null}}}, {"quantity": "the mean over a film of the size of ¹¹⁵In's C_Q at the nearest metal to an H on metal at charge +1, in MHz", "methods_and_checks": ["Plane-wave PAW DFT in VASP 6.6.1, with the potentials In_d, Ga_d_GW, Zn, O and H, at 450 eV, in a periodic amorphous cell of about 72 metal atoms, made self-consistent at the one k-point (¼, ¼, ¼). Each run begins with a rough one in PBEsol, which in a charged cell gives a BRMIX warning, as it starts from neutral atoms. Every run is a single point at a structure that r²SCAN relaxed in our DFT code, in a cell that a learned potential had quenched. A defect's structure is a minimum from a search about one site. It needn't be the lowest there, nor its charge the stable one. The cell has one defect for about 100 O, and a uniform background cancels any charge. Its O are matched to the perfect film's by the least movement, which also names any vacant site, and a distance from the defect is from the nearest of that site and its H. r²SCAN and LAK are meta-GGAs, and HSE06 is a screened hybrid. A quadrupole coupling, as NMR sees it, is C_Q = eQV_zz/h, where V_zz is the largest principal value in size of the electric field gradient at the nucleus, with the atoms at rest and no spin. η is that tensor's asymmetry, from 0 to 1, and near 1 the sign of C_Q means little. Q is 2.85783 for ²H, −25.58 for ¹⁷O, 772 for ¹¹⁵In, 107 for ⁷¹Ga and 122 for ⁶⁷Zn, in mb (Pyykkö, Mol. Phys. 116, 1328, 2018), the last good to 8%. The cores are frozen, so their polarisation is left out. The atoms described are any H, any hydroxyl's O, the nearest metal to any H on metal and, where electrons are trapped, the nearby metal or pair of metals whose spheres gain most s electrons in r²SCAN. Beside an H, those must also match the metals that hold the electrons in our DFT code. If that leaves no O or no metal, the most changed one is added, which is that within 4 Å whose 1s level the defect moves most, up or down. In, Ga and Zn count as bonded to O within 2.65, 2.35 and 2.5 Å, and to H within 2.45, 2.2 and 2.25, and H to O within 1.3. Against PySCF's r²SCAN with all electrons in 11 small molecules, the gradients at In, Ga and Zn were on average 10 to 12% too small with the usual potentials, and 2 to 4% with semicore ones, which free the next s and p shells. With either they were about 4% too small at O, and 3% too large at H. In four cells of amorphous InGaZnO₄, semicore potentials raised In's by 10%, Ga's by 9% and Zn's by 4%. No value here is corrected for that. In five defects' cells with the usual potentials, a cutoff of 600 eV or four k-points moved an element's in r²SCAN by under 1% on average. No larger cell was tried, and no second code has repeated a film. Against seven measured couplings of Zn, Ga and O in crystalline oxides and hydroxides, r²SCAN's median miss was 20%, which misses our bar of 15%, LAK's 20% and HSE06's 18%. r²SCAN's were 20 to 26% too small at three Ga, 43% at the one Zn, and up to 17% too large at three O. With semicore potentials, which we tried afterwards, its median miss was 18%. We found none at In or H, or in a film. Sites with no such form, which can be most of them, give no value. Two sites that lead to one form count once, and a quantity is over those that have it in all its methods. The methods share their atoms, so they can agree on a difference that is only the sample's scatter."], "members": [{"member": "In:Ga:Zn = 3:1:0, cooled at 10 K/ps", "note": "Over 14 values, with a standard error of about 30. In 2, the form leaves a lasting rearrangement of the film.", "r²SCAN": 206.0, "LAK": 205.0, "HSE06": 217.0}, {"member": "In:Ga:Zn = 3:1:1, cooled at 10 K/ps", "note": "Over 10 values, with a standard error of about 31. In 3, the form leaves a lasting rearrangement of the film.", "r²SCAN": 199.0, "LAK": 197.0, "HSE06": 211.0}, {"member": "In:Ga:Zn = 3:1:2, cooled at 10 K/ps", "note": "Over 9 values, with a standard error of about 21. In 1, the form lies over another that a wider search found at its site. In 1, the form leaves a lasting rearrangement of the film. In 1, the form relaxes to another structure in HSE06.", "r²SCAN": 205.0, "LAK": 203.0, "HSE06": 217.0}], "agreement": {"margin": 43.0, "all methods": {"on_each_member's_sign": {"agree": 3, "disagree": 0}, "on_each_pair's_order": {"agree": 0, "disagree": 0, "too_close_to_tell": 3}}, "LAK against r²SCAN": {"on_each_member's_sign": {"agree": 3, "disagree": 0}, "on_each_pair's_order": {"agree": 0, "disagree": 0, "too_close_to_tell": 3}, "mean_difference": -1.67, "mean_absolute_difference_as_percent_of_the_mean_size": 0.8, "mean_absolute_difference_in_changes_between_members_as_percent_of_their_mean_size": null}, "HSE06 against r²SCAN": {"on_each_member's_sign": {"agree": 3, "disagree": 0}, "on_each_pair's_order": {"agree": 0, "disagree": 0, "too_close_to_tell": 3}, "mean_difference": 11.7, "mean_absolute_difference_as_percent_of_the_mean_size": 5.7, "mean_absolute_difference_in_changes_between_members_as_percent_of_their_mean_size": null}}}, {"quantity": "the mean over a film of the size of ¹¹⁵In's C_Q at the nearest metal to an H on metal at charge −1 (with two electrons trapped on metals), in MHz", "methods_and_checks": ["Plane-wave PAW DFT in VASP 6.6.1, with the potentials In_d, Ga_d_GW, Zn, O and H, at 450 eV, in a periodic amorphous cell of about 72 metal atoms, made self-consistent at the one k-point (¼, ¼, ¼). Each run begins with a rough one in PBEsol, which in a charged cell gives a BRMIX warning, as it starts from neutral atoms. Every run is a single point at a structure that r²SCAN relaxed in our DFT code, in a cell that a learned potential had quenched. A defect's structure is a minimum from a search about one site. It needn't be the lowest there, nor its charge the stable one. The cell has one defect for about 100 O, and a uniform background cancels any charge. Its O are matched to the perfect film's by the least movement, which also names any vacant site, and a distance from the defect is from the nearest of that site and its H. r²SCAN and LAK are meta-GGAs, and HSE06 is a screened hybrid. A quadrupole coupling, as NMR sees it, is C_Q = eQV_zz/h, where V_zz is the largest principal value in size of the electric field gradient at the nucleus, with the atoms at rest and no spin. η is that tensor's asymmetry, from 0 to 1, and near 1 the sign of C_Q means little. Q is 2.85783 for ²H, −25.58 for ¹⁷O, 772 for ¹¹⁵In, 107 for ⁷¹Ga and 122 for ⁶⁷Zn, in mb (Pyykkö, Mol. Phys. 116, 1328, 2018), the last good to 8%. The cores are frozen, so their polarisation is left out. The atoms described are any H, any hydroxyl's O, the nearest metal to any H on metal and, where electrons are trapped, the nearby metal or pair of metals whose spheres gain most s electrons in r²SCAN. Beside an H, those must also match the metals that hold the electrons in our DFT code. If that leaves no O or no metal, the most changed one is added, which is that within 4 Å whose 1s level the defect moves most, up or down. In, Ga and Zn count as bonded to O within 2.65, 2.35 and 2.5 Å, and to H within 2.45, 2.2 and 2.25, and H to O within 1.3. Against PySCF's r²SCAN with all electrons in 11 small molecules, the gradients at In, Ga and Zn were on average 10 to 12% too small with the usual potentials, and 2 to 4% with semicore ones, which free the next s and p shells. With either they were about 4% too small at O, and 3% too large at H. In four cells of amorphous InGaZnO₄, semicore potentials raised In's by 10%, Ga's by 9% and Zn's by 4%. No value here is corrected for that. In five defects' cells with the usual potentials, a cutoff of 600 eV or four k-points moved an element's in r²SCAN by under 1% on average. No larger cell was tried, and no second code has repeated a film. Against seven measured couplings of Zn, Ga and O in crystalline oxides and hydroxides, r²SCAN's median miss was 20%, which misses our bar of 15%, LAK's 20% and HSE06's 18%. r²SCAN's were 20 to 26% too small at three Ga, 43% at the one Zn, and up to 17% too large at three O. With semicore potentials, which we tried afterwards, its median miss was 18%. We found none at In or H, or in a film. Sites with no such form, which can be most of them, give no value. Two sites that lead to one form count once, and a quantity is over those that have it in all its methods. The methods share their atoms, so they can agree on a difference that is only the sample's scatter."], "members": [{"member": "In:Ga:Zn = 3:1:0, cooled at 10 K/ps", "note": "Over 8 values, with a standard error of about 61. In 6, the form is shallow in r²SCAN, and may ionise in a larger cell. In 3, the form lies over another that a wider search found at its site. In 8, the form is of a sort that in HSE06 is almost never as stable as charge +1, except in Ga-rich films with no In. In 1, the form relaxes to another structure in HSE06.", "r²SCAN": 323.0, "LAK": 320.0, "HSE06": 338.0}, {"member": "In:Ga:Zn = 3:1:1, cooled at 10 K/ps", "note": "Over 11 values, with a standard error of about 23. In 9, the form is shallow in r²SCAN, and may ionise in a larger cell. In 11, the form is of a sort that in HSE06 is almost never as stable as charge +1, except in Ga-rich films with no In. In 6, the form lies over another that a wider search found at its site. In 1, the form leaves a lasting rearrangement of the film.", "r²SCAN": 285.0, "LAK": 284.0, "HSE06": 298.0}, {"member": "In:Ga:Zn = 3:1:2, cooled at 10 K/ps", "note": "Over 8 values, with a standard error of about 29. In 8, the form is of a sort that in HSE06 is almost never as stable as charge +1, except in Ga-rich films with no In. In 6, the form is shallow in r²SCAN, and may ionise in a larger cell. In 5, the form lies over another that a wider search found at its site. In 2, the form leaves a lasting rearrangement of the film. In 2, the form relaxes to another structure in HSE06."}]}, {"quantity": "the mean over a film of the size of ¹⁷O's C_Q at the most changed O within 4 Å at charge +1, in MHz", "methods_and_checks": ["Plane-wave PAW DFT in VASP 6.6.1, with the potentials In_d, Ga_d_GW, Zn, O and H, at 450 eV, in a periodic amorphous cell of about 72 metal atoms, made self-consistent at the one k-point (¼, ¼, ¼). Each run begins with a rough one in PBEsol, which in a charged cell gives a BRMIX warning, as it starts from neutral atoms. Every run is a single point at a structure that r²SCAN relaxed in our DFT code, in a cell that a learned potential had quenched. A defect's structure is a minimum from a search about one site. It needn't be the lowest there, nor its charge the stable one. The cell has one defect for about 100 O, and a uniform background cancels any charge. Its O are matched to the perfect film's by the least movement, which also names any vacant site, and a distance from the defect is from the nearest of that site and its H. r²SCAN and LAK are meta-GGAs, and HSE06 is a screened hybrid. A quadrupole coupling, as NMR sees it, is C_Q = eQV_zz/h, where V_zz is the largest principal value in size of the electric field gradient at the nucleus, with the atoms at rest and no spin. η is that tensor's asymmetry, from 0 to 1, and near 1 the sign of C_Q means little. Q is 2.85783 for ²H, −25.58 for ¹⁷O, 772 for ¹¹⁵In, 107 for ⁷¹Ga and 122 for ⁶⁷Zn, in mb (Pyykkö, Mol. Phys. 116, 1328, 2018), the last good to 8%. The cores are frozen, so their polarisation is left out. The atoms described are any H, any hydroxyl's O, the nearest metal to any H on metal and, where electrons are trapped, the nearby metal or pair of metals whose spheres gain most s electrons in r²SCAN. Beside an H, those must also match the metals that hold the electrons in our DFT code. If that leaves no O or no metal, the most changed one is added, which is that within 4 Å whose 1s level the defect moves most, up or down. In, Ga and Zn count as bonded to O within 2.65, 2.35 and 2.5 Å, and to H within 2.45, 2.2 and 2.25, and H to O within 1.3. Against PySCF's r²SCAN with all electrons in 11 small molecules, the gradients at In, Ga and Zn were on average 10 to 12% too small with the usual potentials, and 2 to 4% with semicore ones, which free the next s and p shells. With either they were about 4% too small at O, and 3% too large at H. In four cells of amorphous InGaZnO₄, semicore potentials raised In's by 10%, Ga's by 9% and Zn's by 4%. No value here is corrected for that. In five defects' cells with the usual potentials, a cutoff of 600 eV or four k-points moved an element's in r²SCAN by under 1% on average. No larger cell was tried, and no second code has repeated a film. Against seven measured couplings of Zn, Ga and O in crystalline oxides and hydroxides, r²SCAN's median miss was 20%, which misses our bar of 15%, LAK's 20% and HSE06's 18%. r²SCAN's were 20 to 26% too small at three Ga, 43% at the one Zn, and up to 17% too large at three O. With semicore potentials, which we tried afterwards, its median miss was 18%. We found none at In or H, or in a film. Sites with no such form, which can be most of them, give no value. Two sites that lead to one form count once, and a quantity is over those that have it in all its methods. The methods share their atoms, so they can agree on a difference that is only the sample's scatter."], "members": [{"member": "In:Ga:Zn = 3:1:0, cooled at 10 K/ps", "note": "Over 24 values, with a standard error of about 0.33. In 1, the form lies over another that a wider search found at its site. In 3, the form leaves a lasting rearrangement of the film. In 1, the form relaxes to another structure in HSE06.", "r²SCAN": 3.37, "LAK": 3.16, "HSE06": 3.52}, {"member": "In:Ga:Zn = 3:1:1, cooled at 10 K/ps", "note": "Over 24 values, with a standard error of about 0.26. In 4, the form leaves a lasting rearrangement of the film.", "r²SCAN": 3.32, "LAK": 3.09, "HSE06": 3.47}, {"member": "In:Ga:Zn = 3:1:2, cooled at 10 K/ps", "note": "Over 21 values, with a standard error of about 0.24. In 3, the form leaves a lasting rearrangement of the film. In 1, the form lies over another that a wider search found at its site. In 1, the form relaxes to another structure in HSE06.", "r²SCAN": 3.94, "LAK": 3.66, "HSE06": 4.13}], "agreement": {"margin": 0.46, "all methods": {"on_each_member's_sign": {"agree": 3, "disagree": 0}, "on_each_pair's_order": {"agree": 2, "disagree": 0, "too_close_to_tell": 1}}, "LAK against r²SCAN": {"on_each_member's_sign": {"agree": 3, "disagree": 0}, "on_each_pair's_order": {"agree": 2, "disagree": 0, "too_close_to_tell": 1}, "mean_difference": -0.24, "mean_absolute_difference_as_percent_of_the_mean_size": 6.8, "mean_absolute_difference_in_changes_between_members_as_percent_of_their_mean_size": null}, "HSE06 against r²SCAN": {"on_each_member's_sign": {"agree": 3, "disagree": 0}, "on_each_pair's_order": {"agree": 2, "disagree": 0, "too_close_to_tell": 1}, "mean_difference": 0.163, "mean_absolute_difference_as_percent_of_the_mean_size": 4.6, "mean_absolute_difference_in_changes_between_members_as_percent_of_their_mean_size": null}}}, {"quantity": "the mean over a film of the size of ¹⁷O's C_Q at the most changed O within 4 Å at charge −1 (with two electrons trapped on metals), in MHz", "methods_and_checks": ["Plane-wave PAW DFT in VASP 6.6.1, with the potentials In_d, Ga_d_GW, Zn, O and H, at 450 eV, in a periodic amorphous cell of about 72 metal atoms, made self-consistent at the one k-point (¼, ¼, ¼). Each run begins with a rough one in PBEsol, which in a charged cell gives a BRMIX warning, as it starts from neutral atoms. Every run is a single point at a structure that r²SCAN relaxed in our DFT code, in a cell that a learned potential had quenched. A defect's structure is a minimum from a search about one site. It needn't be the lowest there, nor its charge the stable one. The cell has one defect for about 100 O, and a uniform background cancels any charge. Its O are matched to the perfect film's by the least movement, which also names any vacant site, and a distance from the defect is from the nearest of that site and its H. r²SCAN and LAK are meta-GGAs, and HSE06 is a screened hybrid. A quadrupole coupling, as NMR sees it, is C_Q = eQV_zz/h, where V_zz is the largest principal value in size of the electric field gradient at the nucleus, with the atoms at rest and no spin. η is that tensor's asymmetry, from 0 to 1, and near 1 the sign of C_Q means little. Q is 2.85783 for ²H, −25.58 for ¹⁷O, 772 for ¹¹⁵In, 107 for ⁷¹Ga and 122 for ⁶⁷Zn, in mb (Pyykkö, Mol. Phys. 116, 1328, 2018), the last good to 8%. The cores are frozen, so their polarisation is left out. The atoms described are any H, any hydroxyl's O, the nearest metal to any H on metal and, where electrons are trapped, the nearby metal or pair of metals whose spheres gain most s electrons in r²SCAN. Beside an H, those must also match the metals that hold the electrons in our DFT code. If that leaves no O or no metal, the most changed one is added, which is that within 4 Å whose 1s level the defect moves most, up or down. In, Ga and Zn count as bonded to O within 2.65, 2.35 and 2.5 Å, and to H within 2.45, 2.2 and 2.25, and H to O within 1.3. Against PySCF's r²SCAN with all electrons in 11 small molecules, the gradients at In, Ga and Zn were on average 10 to 12% too small with the usual potentials, and 2 to 4% with semicore ones, which free the next s and p shells. With either they were about 4% too small at O, and 3% too large at H. In four cells of amorphous InGaZnO₄, semicore potentials raised In's by 10%, Ga's by 9% and Zn's by 4%. No value here is corrected for that. In five defects' cells with the usual potentials, a cutoff of 600 eV or four k-points moved an element's in r²SCAN by under 1% on average. No larger cell was tried, and no second code has repeated a film. Against seven measured couplings of Zn, Ga and O in crystalline oxides and hydroxides, r²SCAN's median miss was 20%, which misses our bar of 15%, LAK's 20% and HSE06's 18%. r²SCAN's were 20 to 26% too small at three Ga, 43% at the one Zn, and up to 17% too large at three O. With semicore potentials, which we tried afterwards, its median miss was 18%. We found none at In or H, or in a film. Sites with no such form, which can be most of them, give no value. Two sites that lead to one form count once, and a quantity is over those that have it in all its methods. The methods share their atoms, so they can agree on a difference that is only the sample's scatter."], "members": [{"member": "In:Ga:Zn = 3:1:0, cooled at 10 K/ps", "note": "Over 18 values, with a standard error of about 0.34. In 15, the form is shallow in r²SCAN, and may ionise in a larger cell. In 3, the form leaves a lasting rearrangement of the film. In 18, the form is of a sort that in HSE06 is almost never as stable as charge +1, except in Ga-rich films with no In. In 6, the form lies over another that a wider search found at its site. In 2, the form relaxes to another structure in HSE06.", "r²SCAN": 3.76, "LAK": 3.5, "HSE06": 3.94}, {"member": "In:Ga:Zn = 3:1:1, cooled at 10 K/ps", "note": "Over 30 values, with a standard error of about 0.23. In 23, the form is shallow in r²SCAN, and may ionise in a larger cell. In 30, the form is of a sort that in HSE06 is almost never as stable as charge +1, except in Ga-rich films with no In. In 17, the form lies over another that a wider search found at its site. In 4, the form leaves a lasting rearrangement of the film. In 1, the form relaxes to another structure in HSE06.", "r²SCAN": 3.61, "LAK": 3.39, "HSE06": 3.8}, {"member": "In:Ga:Zn = 3:1:2, cooled at 10 K/ps", "note": "Over 22 values, with a standard error of about 0.27. In 16, the form is shallow in r²SCAN, and may ionise in a larger cell. In 15, the form lies over another that a wider search found at its site. In 22, the form is of a sort that in HSE06 is almost never as stable as charge +1, except in Ga-rich films with no In. In 2, the form leaves a lasting rearrangement of the film. In 2, the form relaxes to another structure in HSE06.", "r²SCAN": 3.5, "LAK": 3.3, "HSE06": 3.69}], "agreement": {"margin": 0.48, "all methods": {"on_each_member's_sign": {"agree": 3, "disagree": 0}, "on_each_pair's_order": {"agree": 0, "disagree": 0, "too_close_to_tell": 3}}, "LAK against r²SCAN": {"on_each_member's_sign": {"agree": 3, "disagree": 0}, "on_each_pair's_order": {"agree": 0, "disagree": 0, "too_close_to_tell": 3}, "mean_difference": -0.227, "mean_absolute_difference_as_percent_of_the_mean_size": 6.3, "mean_absolute_difference_in_changes_between_members_as_percent_of_their_mean_size": null}, "HSE06 against r²SCAN": {"on_each_member's_sign": {"agree": 3, "disagree": 0}, "on_each_pair's_order": {"agree": 0, "disagree": 0, "too_close_to_tell": 3}, "mean_difference": 0.187, "mean_absolute_difference_as_percent_of_the_mean_size": 5.2, "mean_absolute_difference_in_changes_between_members_as_percent_of_their_mean_size": null}}}, {"quantity": "the mean over a film of the size of ⁷¹Ga's C_Q at a metal with a share of the trapped electrons at charge −1 (with two electrons trapped on metals), in MHz", "methods_and_checks": ["Plane-wave PAW DFT in VASP 6.6.1, with the potentials In_d, Ga_d_GW, Zn, O and H, at 450 eV, in a periodic amorphous cell of about 72 metal atoms, made self-consistent at the one k-point (¼, ¼, ¼). Each run begins with a rough one in PBEsol, which in a charged cell gives a BRMIX warning, as it starts from neutral atoms. Every run is a single point at a structure that r²SCAN relaxed in our DFT code, in a cell that a learned potential had quenched. A defect's structure is a minimum from a search about one site. It needn't be the lowest there, nor its charge the stable one. The cell has one defect for about 100 O, and a uniform background cancels any charge. Its O are matched to the perfect film's by the least movement, which also names any vacant site, and a distance from the defect is from the nearest of that site and its H. r²SCAN and LAK are meta-GGAs, and HSE06 is a screened hybrid. A quadrupole coupling, as NMR sees it, is C_Q = eQV_zz/h, where V_zz is the largest principal value in size of the electric field gradient at the nucleus, with the atoms at rest and no spin. η is that tensor's asymmetry, from 0 to 1, and near 1 the sign of C_Q means little. Q is 2.85783 for ²H, −25.58 for ¹⁷O, 772 for ¹¹⁵In, 107 for ⁷¹Ga and 122 for ⁶⁷Zn, in mb (Pyykkö, Mol. Phys. 116, 1328, 2018), the last good to 8%. The cores are frozen, so their polarisation is left out. The atoms described are any H, any hydroxyl's O, the nearest metal to any H on metal and, where electrons are trapped, the nearby metal or pair of metals whose spheres gain most s electrons in r²SCAN. Beside an H, those must also match the metals that hold the electrons in our DFT code. If that leaves no O or no metal, the most changed one is added, which is that within 4 Å whose 1s level the defect moves most, up or down. In, Ga and Zn count as bonded to O within 2.65, 2.35 and 2.5 Å, and to H within 2.45, 2.2 and 2.25, and H to O within 1.3. Against PySCF's r²SCAN with all electrons in 11 small molecules, the gradients at In, Ga and Zn were on average 10 to 12% too small with the usual potentials, and 2 to 4% with semicore ones, which free the next s and p shells. With either they were about 4% too small at O, and 3% too large at H. In four cells of amorphous InGaZnO₄, semicore potentials raised In's by 10%, Ga's by 9% and Zn's by 4%. No value here is corrected for that. In five defects' cells with the usual potentials, a cutoff of 600 eV or four k-points moved an element's in r²SCAN by under 1% on average. No larger cell was tried, and no second code has repeated a film. Against seven measured couplings of Zn, Ga and O in crystalline oxides and hydroxides, r²SCAN's median miss was 20%, which misses our bar of 15%, LAK's 20% and HSE06's 18%. r²SCAN's were 20 to 26% too small at three Ga, 43% at the one Zn, and up to 17% too large at three O. With semicore potentials, which we tried afterwards, its median miss was 18%. We found none at In or H, or in a film. Sites with no such form, which can be most of them, give no value. Two sites that lead to one form count once, and a quantity is over those that have it in all its methods. The methods share their atoms, so they can agree on a difference that is only the sample's scatter."], "members": [{"member": "In:Ga:Zn = 3:1:0, cooled at 10 K/ps", "note": "Over 7 values, with a standard error of about 2.6. In 6, the form is shallow in r²SCAN, and may ionise in a larger cell. In 7, the form is of a sort that in HSE06 is almost never as stable as charge +1, except in Ga-rich films with no In. In 2, the form lies over another that a wider search found at its site. In 1, the form leaves a lasting rearrangement of the film. In 1, the form relaxes to another structure in HSE06.", "r²SCAN": 22.3, "LAK": 23.8, "HSE06": 23.4}, {"member": "In:Ga:Zn = 3:1:1, cooled at 10 K/ps", "note": "Over 14 values, with a standard error of about 1.9. In 9, the form is shallow in r²SCAN, and may ionise in a larger cell. In 11, the form lies over another that a wider search found at its site. In 14, the form is of a sort that in HSE06 is almost never as stable as charge +1, except in Ga-rich films with no In. In 3, the form leaves a lasting rearrangement of the film. In 1, the form relaxes to another structure in HSE06.", "r²SCAN": 18.8, "LAK": 19.7, "HSE06": 19.4}, {"member": "In:Ga:Zn = 3:1:2, cooled at 10 K/ps", "note": "Over 6 values, with a standard error of about 1.3. In 4, the form is shallow in r²SCAN, and may ionise in a larger cell. In 4, the form lies over another that a wider search found at its site. In 6, the form is of a sort that in HSE06 is almost never as stable as charge +1, except in Ga-rich films with no In. In 1, the form relaxes to another structure in HSE06.", "r²SCAN": 17.3, "LAK": 18.8, "HSE06": 18.3}], "agreement": {"margin": 3.7, "all methods": {"on_each_member's_sign": {"agree": 3, "disagree": 0}, "on_each_pair's_order": {"agree": 1, "disagree": 0, "too_close_to_tell": 2}}, "LAK against r²SCAN": {"on_each_member's_sign": {"agree": 3, "disagree": 0}, "on_each_pair's_order": {"agree": 1, "disagree": 0, "too_close_to_tell": 2}, "mean_difference": 1.3, "mean_absolute_difference_as_percent_of_the_mean_size": 6.7, "mean_absolute_difference_in_changes_between_members_as_percent_of_their_mean_size": null}, "HSE06 against r²SCAN": {"on_each_member's_sign": {"agree": 3, "disagree": 0}, "on_each_pair's_order": {"agree": 1, "disagree": 0, "too_close_to_tell": 2}, "mean_difference": 0.9, "mean_absolute_difference_as_percent_of_the_mean_size": 4.6, "mean_absolute_difference_in_changes_between_members_as_percent_of_their_mean_size": null}}}, {"quantity": "the mean over a film of the size of ⁷¹Ga's C_Q at the nearest metal to an H on metal at charge +1, in MHz", "methods_and_checks": ["Plane-wave PAW DFT in VASP 6.6.1, with the potentials In_d, Ga_d_GW, Zn, O and H, at 450 eV, in a periodic amorphous cell of about 72 metal atoms, made self-consistent at the one k-point (¼, ¼, ¼). Each run begins with a rough one in PBEsol, which in a charged cell gives a BRMIX warning, as it starts from neutral atoms. Every run is a single point at a structure that r²SCAN relaxed in our DFT code, in a cell that a learned potential had quenched. A defect's structure is a minimum from a search about one site. It needn't be the lowest there, nor its charge the stable one. The cell has one defect for about 100 O, and a uniform background cancels any charge. Its O are matched to the perfect film's by the least movement, which also names any vacant site, and a distance from the defect is from the nearest of that site and its H. r²SCAN and LAK are meta-GGAs, and HSE06 is a screened hybrid. A quadrupole coupling, as NMR sees it, is C_Q = eQV_zz/h, where V_zz is the largest principal value in size of the electric field gradient at the nucleus, with the atoms at rest and no spin. η is that tensor's asymmetry, from 0 to 1, and near 1 the sign of C_Q means little. Q is 2.85783 for ²H, −25.58 for ¹⁷O, 772 for ¹¹⁵In, 107 for ⁷¹Ga and 122 for ⁶⁷Zn, in mb (Pyykkö, Mol. Phys. 116, 1328, 2018), the last good to 8%. The cores are frozen, so their polarisation is left out. The atoms described are any H, any hydroxyl's O, the nearest metal to any H on metal and, where electrons are trapped, the nearby metal or pair of metals whose spheres gain most s electrons in r²SCAN. Beside an H, those must also match the metals that hold the electrons in our DFT code. If that leaves no O or no metal, the most changed one is added, which is that within 4 Å whose 1s level the defect moves most, up or down. In, Ga and Zn count as bonded to O within 2.65, 2.35 and 2.5 Å, and to H within 2.45, 2.2 and 2.25, and H to O within 1.3. Against PySCF's r²SCAN with all electrons in 11 small molecules, the gradients at In, Ga and Zn were on average 10 to 12% too small with the usual potentials, and 2 to 4% with semicore ones, which free the next s and p shells. With either they were about 4% too small at O, and 3% too large at H. In four cells of amorphous InGaZnO₄, semicore potentials raised In's by 10%, Ga's by 9% and Zn's by 4%. No value here is corrected for that. In five defects' cells with the usual potentials, a cutoff of 600 eV or four k-points moved an element's in r²SCAN by under 1% on average. No larger cell was tried, and no second code has repeated a film. Against seven measured couplings of Zn, Ga and O in crystalline oxides and hydroxides, r²SCAN's median miss was 20%, which misses our bar of 15%, LAK's 20% and HSE06's 18%. r²SCAN's were 20 to 26% too small at three Ga, 43% at the one Zn, and up to 17% too large at three O. With semicore potentials, which we tried afterwards, its median miss was 18%. We found none at In or H, or in a film. Sites with no such form, which can be most of them, give no value. Two sites that lead to one form count once, and a quantity is over those that have it in all its methods. The methods share their atoms, so they can agree on a difference that is only the sample's scatter."], "members": [{"member": "In:Ga:Zn = 3:1:0, cooled at 10 K/ps", "note": "Over 10 values, with a standard error of about 1.4. In 1, the form lies over another that a wider search found at its site. In 1, the form leaves a lasting rearrangement of the film. In 1, the form relaxes to another structure in HSE06.", "r²SCAN": 15.7, "LAK": 15.7, "HSE06": 16.3}, {"member": "In:Ga:Zn = 3:1:1, cooled at 10 K/ps", "note": "Over 8 values, with a standard error of about 2.9. In 1, the form leaves a lasting rearrangement of the film.", "r²SCAN": 17.1, "LAK": 17.2, "HSE06": 17.6}], "agreement": {"margin": 4.1, "all methods": {"on_each_member's_sign": {"agree": 2, "disagree": 0}, "on_each_pair's_order": {"agree": 0, "disagree": 0, "too_close_to_tell": 1}}, "LAK against r²SCAN": {"on_each_member's_sign": {"agree": 2, "disagree": 0}, "on_each_pair's_order": {"agree": 0, "disagree": 0, "too_close_to_tell": 1}, "mean_difference": 0.05, "mean_absolute_difference_as_percent_of_the_mean_size": 0.3, "mean_absolute_difference_in_changes_between_members_as_percent_of_their_mean_size": null}, "HSE06 against r²SCAN": {"on_each_member's_sign": {"agree": 2, "disagree": 0}, "on_each_pair's_order": {"agree": 0, "disagree": 0, "too_close_to_tell": 1}, "mean_difference": 0.55, "mean_absolute_difference_as_percent_of_the_mean_size": 3.4, "mean_absolute_difference_in_changes_between_members_as_percent_of_their_mean_size": null}}}, {"quantity": "the mean over a film of the size of ⁷¹Ga's C_Q at the nearest metal to an H on metal at charge −1 (with two electrons trapped on metals), in MHz", "methods_and_checks": ["Plane-wave PAW DFT in VASP 6.6.1, with the potentials In_d, Ga_d_GW, Zn, O and H, at 450 eV, in a periodic amorphous cell of about 72 metal atoms, made self-consistent at the one k-point (¼, ¼, ¼). Each run begins with a rough one in PBEsol, which in a charged cell gives a BRMIX warning, as it starts from neutral atoms. Every run is a single point at a structure that r²SCAN relaxed in our DFT code, in a cell that a learned potential had quenched. A defect's structure is a minimum from a search about one site. It needn't be the lowest there, nor its charge the stable one. The cell has one defect for about 100 O, and a uniform background cancels any charge. Its O are matched to the perfect film's by the least movement, which also names any vacant site, and a distance from the defect is from the nearest of that site and its H. r²SCAN and LAK are meta-GGAs, and HSE06 is a screened hybrid. A quadrupole coupling, as NMR sees it, is C_Q = eQV_zz/h, where V_zz is the largest principal value in size of the electric field gradient at the nucleus, with the atoms at rest and no spin. η is that tensor's asymmetry, from 0 to 1, and near 1 the sign of C_Q means little. Q is 2.85783 for ²H, −25.58 for ¹⁷O, 772 for ¹¹⁵In, 107 for ⁷¹Ga and 122 for ⁶⁷Zn, in mb (Pyykkö, Mol. Phys. 116, 1328, 2018), the last good to 8%. The cores are frozen, so their polarisation is left out. The atoms described are any H, any hydroxyl's O, the nearest metal to any H on metal and, where electrons are trapped, the nearby metal or pair of metals whose spheres gain most s electrons in r²SCAN. Beside an H, those must also match the metals that hold the electrons in our DFT code. If that leaves no O or no metal, the most changed one is added, which is that within 4 Å whose 1s level the defect moves most, up or down. In, Ga and Zn count as bonded to O within 2.65, 2.35 and 2.5 Å, and to H within 2.45, 2.2 and 2.25, and H to O within 1.3. Against PySCF's r²SCAN with all electrons in 11 small molecules, the gradients at In, Ga and Zn were on average 10 to 12% too small with the usual potentials, and 2 to 4% with semicore ones, which free the next s and p shells. With either they were about 4% too small at O, and 3% too large at H. In four cells of amorphous InGaZnO₄, semicore potentials raised In's by 10%, Ga's by 9% and Zn's by 4%. No value here is corrected for that. In five defects' cells with the usual potentials, a cutoff of 600 eV or four k-points moved an element's in r²SCAN by under 1% on average. No larger cell was tried, and no second code has repeated a film. Against seven measured couplings of Zn, Ga and O in crystalline oxides and hydroxides, r²SCAN's median miss was 20%, which misses our bar of 15%, LAK's 20% and HSE06's 18%. r²SCAN's were 20 to 26% too small at three Ga, 43% at the one Zn, and up to 17% too large at three O. With semicore potentials, which we tried afterwards, its median miss was 18%. We found none at In or H, or in a film. Sites with no such form, which can be most of them, give no value. Two sites that lead to one form count once, and a quantity is over those that have it in all its methods. The methods share their atoms, so they can agree on a difference that is only the sample's scatter."], "members": [{"member": "In:Ga:Zn = 3:1:0, cooled at 10 K/ps", "note": "Over 8 values, with a standard error of about 2.4. In 7, the form is shallow in r²SCAN, and may ionise in a larger cell. In 3, the form leaves a lasting rearrangement of the film. In 8, the form is of a sort that in HSE06 is almost never as stable as charge +1, except in Ga-rich films with no In. In 2, the form lies over another that a wider search found at its site. In 1, the form relaxes to another structure in HSE06.", "r²SCAN": 18.3, "LAK": 18.4, "HSE06": 19.1}, {"member": "In:Ga:Zn = 3:1:1, cooled at 10 K/ps", "note": "Over 5 values, with a standard error of about 2.3. In 3, the form is shallow in r²SCAN, and may ionise in a larger cell. In 5, the form is of a sort that in HSE06 is almost never as stable as charge +1, except in Ga-rich films with no In. In 1, the form leaves a lasting rearrangement of the film. In 4, the form lies over another that a wider search found at its site.", "r²SCAN": 17.6, "LAK": 17.6, "HSE06": 18.1}, {"member": "In:Ga:Zn = 3:1:2, cooled at 10 K/ps", "note": "Over 4 values, with a standard error of about 1.4. In 3, the form is shallow in r²SCAN, and may ionise in a larger cell. In 2, the form lies over another that a wider search found at its site. In 4, the form is of a sort that in HSE06 is almost never as stable as charge +1, except in Ga-rich films with no In.", "r²SCAN": 24.4, "LAK": 24.3, "HSE06": 25.1}], "agreement": {"margin": 3.4, "all methods": {"on_each_member's_sign": {"agree": 3, "disagree": 0}, "on_each_pair's_order": {"agree": 2, "disagree": 0, "too_close_to_tell": 1}}, "LAK against r²SCAN": {"on_each_member's_sign": {"agree": 3, "disagree": 0}, "on_each_pair's_order": {"agree": 2, "disagree": 0, "too_close_to_tell": 1}, "mean_difference": 0.0, "mean_absolute_difference_as_percent_of_the_mean_size": 0.3, "mean_absolute_difference_in_changes_between_members_as_percent_of_their_mean_size": 2.9}, "HSE06 against r²SCAN": {"on_each_member's_sign": {"agree": 3, "disagree": 0}, "on_each_pair's_order": {"agree": 2, "disagree": 0, "too_close_to_tell": 1}, "mean_difference": 0.667, "mean_absolute_difference_as_percent_of_the_mean_size": 3.3, "mean_absolute_difference_in_changes_between_members_as_percent_of_their_mean_size": 4.4}}}, {"quantity": "the mean over a film of the size of ⁶⁷Zn's C_Q at the nearest metal to an H on metal at charge +1, in MHz", "methods_and_checks": ["Plane-wave PAW DFT in VASP 6.6.1, with the potentials In_d, Ga_d_GW, Zn, O and H, at 450 eV, in a periodic amorphous cell of about 72 metal atoms, made self-consistent at the one k-point (¼, ¼, ¼). Each run begins with a rough one in PBEsol, which in a charged cell gives a BRMIX warning, as it starts from neutral atoms. Every run is a single point at a structure that r²SCAN relaxed in our DFT code, in a cell that a learned potential had quenched. A defect's structure is a minimum from a search about one site. It needn't be the lowest there, nor its charge the stable one. The cell has one defect for about 100 O, and a uniform background cancels any charge. Its O are matched to the perfect film's by the least movement, which also names any vacant site, and a distance from the defect is from the nearest of that site and its H. r²SCAN and LAK are meta-GGAs, and HSE06 is a screened hybrid. A quadrupole coupling, as NMR sees it, is C_Q = eQV_zz/h, where V_zz is the largest principal value in size of the electric field gradient at the nucleus, with the atoms at rest and no spin. η is that tensor's asymmetry, from 0 to 1, and near 1 the sign of C_Q means little. Q is 2.85783 for ²H, −25.58 for ¹⁷O, 772 for ¹¹⁵In, 107 for ⁷¹Ga and 122 for ⁶⁷Zn, in mb (Pyykkö, Mol. Phys. 116, 1328, 2018), the last good to 8%. The cores are frozen, so their polarisation is left out. The atoms described are any H, any hydroxyl's O, the nearest metal to any H on metal and, where electrons are trapped, the nearby metal or pair of metals whose spheres gain most s electrons in r²SCAN. Beside an H, those must also match the metals that hold the electrons in our DFT code. If that leaves no O or no metal, the most changed one is added, which is that within 4 Å whose 1s level the defect moves most, up or down. In, Ga and Zn count as bonded to O within 2.65, 2.35 and 2.5 Å, and to H within 2.45, 2.2 and 2.25, and H to O within 1.3. Against PySCF's r²SCAN with all electrons in 11 small molecules, the gradients at In, Ga and Zn were on average 10 to 12% too small with the usual potentials, and 2 to 4% with semicore ones, which free the next s and p shells. With either they were about 4% too small at O, and 3% too large at H. In four cells of amorphous InGaZnO₄, semicore potentials raised In's by 10%, Ga's by 9% and Zn's by 4%. No value here is corrected for that. In five defects' cells with the usual potentials, a cutoff of 600 eV or four k-points moved an element's in r²SCAN by under 1% on average. No larger cell was tried, and no second code has repeated a film. Against seven measured couplings of Zn, Ga and O in crystalline oxides and hydroxides, r²SCAN's median miss was 20%, which misses our bar of 15%, LAK's 20% and HSE06's 18%. r²SCAN's were 20 to 26% too small at three Ga, 43% at the one Zn, and up to 17% too large at three O. With semicore potentials, which we tried afterwards, its median miss was 18%. We found none at In or H, or in a film. Sites with no such form, which can be most of them, give no value. Two sites that lead to one form count once, and a quantity is over those that have it in all its methods. The methods share their atoms, so they can agree on a difference that is only the sample's scatter."], "members": [{"member": "In:Ga:Zn = 3:1:1, cooled at 10 K/ps", "note": "Over 6 values, with a standard error of about 3.3.", "r²SCAN": 18.9, "LAK": 19.2, "HSE06": 19.3}, {"member": "In:Ga:Zn = 3:1:2, cooled at 10 K/ps", "note": "Over 9 values, with a standard error of about 2.6. In 1, the form leaves a lasting rearrangement of the film.", "r²SCAN": 18.5, "LAK": 18.8, "HSE06": 18.8}], "agreement": {"margin": 4.7, "all methods": {"on_each_member's_sign": {"agree": 2, "disagree": 0}, "on_each_pair's_order": {"agree": 0, "disagree": 0, "too_close_to_tell": 1}}, "LAK against r²SCAN": {"on_each_member's_sign": {"agree": 2, "disagree": 0}, "on_each_pair's_order": {"agree": 0, "disagree": 0, "too_close_to_tell": 1}, "mean_difference": 0.3, "mean_absolute_difference_as_percent_of_the_mean_size": 1.6, "mean_absolute_difference_in_changes_between_members_as_percent_of_their_mean_size": null}, "HSE06 against r²SCAN": {"on_each_member's_sign": {"agree": 2, "disagree": 0}, "on_each_pair's_order": {"agree": 0, "disagree": 0, "too_close_to_tell": 1}, "mean_difference": 0.35, "mean_absolute_difference_as_percent_of_the_mean_size": 1.9, "mean_absolute_difference_in_changes_between_members_as_percent_of_their_mean_size": null}}}, {"quantity": "the mean over a film of the size of ⁶⁷Zn's C_Q at the nearest metal to an H on metal at charge −1 (with two electrons trapped on metals), in MHz", "methods_and_checks": ["Plane-wave PAW DFT in VASP 6.6.1, with the potentials In_d, Ga_d_GW, Zn, O and H, at 450 eV, in a periodic amorphous cell of about 72 metal atoms, made self-consistent at the one k-point (¼, ¼, ¼). Each run begins with a rough one in PBEsol, which in a charged cell gives a BRMIX warning, as it starts from neutral atoms. Every run is a single point at a structure that r²SCAN relaxed in our DFT code, in a cell that a learned potential had quenched. A defect's structure is a minimum from a search about one site. It needn't be the lowest there, nor its charge the stable one. The cell has one defect for about 100 O, and a uniform background cancels any charge. Its O are matched to the perfect film's by the least movement, which also names any vacant site, and a distance from the defect is from the nearest of that site and its H. r²SCAN and LAK are meta-GGAs, and HSE06 is a screened hybrid. A quadrupole coupling, as NMR sees it, is C_Q = eQV_zz/h, where V_zz is the largest principal value in size of the electric field gradient at the nucleus, with the atoms at rest and no spin. η is that tensor's asymmetry, from 0 to 1, and near 1 the sign of C_Q means little. Q is 2.85783 for ²H, −25.58 for ¹⁷O, 772 for ¹¹⁵In, 107 for ⁷¹Ga and 122 for ⁶⁷Zn, in mb (Pyykkö, Mol. Phys. 116, 1328, 2018), the last good to 8%. The cores are frozen, so their polarisation is left out. The atoms described are any H, any hydroxyl's O, the nearest metal to any H on metal and, where electrons are trapped, the nearby metal or pair of metals whose spheres gain most s electrons in r²SCAN. Beside an H, those must also match the metals that hold the electrons in our DFT code. If that leaves no O or no metal, the most changed one is added, which is that within 4 Å whose 1s level the defect moves most, up or down. In, Ga and Zn count as bonded to O within 2.65, 2.35 and 2.5 Å, and to H within 2.45, 2.2 and 2.25, and H to O within 1.3. Against PySCF's r²SCAN with all electrons in 11 small molecules, the gradients at In, Ga and Zn were on average 10 to 12% too small with the usual potentials, and 2 to 4% with semicore ones, which free the next s and p shells. With either they were about 4% too small at O, and 3% too large at H. In four cells of amorphous InGaZnO₄, semicore potentials raised In's by 10%, Ga's by 9% and Zn's by 4%. No value here is corrected for that. In five defects' cells with the usual potentials, a cutoff of 600 eV or four k-points moved an element's in r²SCAN by under 1% on average. No larger cell was tried, and no second code has repeated a film. Against seven measured couplings of Zn, Ga and O in crystalline oxides and hydroxides, r²SCAN's median miss was 20%, which misses our bar of 15%, LAK's 20% and HSE06's 18%. r²SCAN's were 20 to 26% too small at three Ga, 43% at the one Zn, and up to 17% too large at three O. With semicore potentials, which we tried afterwards, its median miss was 18%. We found none at In or H, or in a film. Sites with no such form, which can be most of them, give no value. Two sites that lead to one form count once, and a quantity is over those that have it in all its methods. The methods share their atoms, so they can agree on a difference that is only the sample's scatter."], "members": [{"member": "In:Ga:Zn = 3:1:1, cooled at 10 K/ps", "note": "Over 14 values, with a standard error of about 1.6. In 14, the form is of a sort that in HSE06 is almost never as stable as charge +1, except in Ga-rich films with no In. In 11, the form is shallow in r²SCAN, and may ionise in a larger cell. In 7, the form lies over another that a wider search found at its site. In 2, the form leaves a lasting rearrangement of the film. In 1, the form relaxes to another structure in HSE06.", "r²SCAN": 18.3, "LAK": 18.6, "HSE06": 18.8}, {"member": "In:Ga:Zn = 3:1:2, cooled at 10 K/ps", "note": "Over 9 values, with a standard error of about 2.0. In 6, the form is shallow in r²SCAN, and may ionise in a larger cell. In 8, the form lies over another that a wider search found at its site. In 9, the form is of a sort that in HSE06 is almost never as stable as charge +1, except in Ga-rich films with no In.", "r²SCAN": 19.8, "LAK": 20.2, "HSE06": 20.4}], "agreement": {"margin": 2.8, "all methods": {"on_each_member's_sign": {"agree": 2, "disagree": 0}, "on_each_pair's_order": {"agree": 0, "disagree": 0, "too_close_to_tell": 1}}, "LAK against r²SCAN": {"on_each_member's_sign": {"agree": 2, "disagree": 0}, "on_each_pair's_order": {"agree": 0, "disagree": 0, "too_close_to_tell": 1}, "mean_difference": 0.35, "mean_absolute_difference_as_percent_of_the_mean_size": 1.8, "mean_absolute_difference_in_changes_between_members_as_percent_of_their_mean_size": null}, "HSE06 against r²SCAN": {"on_each_member's_sign": {"agree": 2, "disagree": 0}, "on_each_pair's_order": {"agree": 0, "disagree": 0, "too_close_to_tell": 1}, "mean_difference": 0.55, "mean_absolute_difference_as_percent_of_the_mean_size": 2.9, "mean_absolute_difference_in_changes_between_members_as_percent_of_their_mean_size": null}}}]}